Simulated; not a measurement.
{"formula": "C14H11FN2OS", "space_group": "P-1", "property": "orbital make-up of the electronic states", "method": {"name": "r²SCAN+rVV10, with Löwdin's projections of the states", "program": "our DFT code", "known_error": "In our tests on 61 crystals, our DFT code and VASP agreed within 0.05 eV on a centre and 1 point on a share nine times in ten, but another choice of orbitals often changes a share by 10 to 60% of itself, and typically moves a centre by 0.1 eV, or by 0.3 for an early metal's d and 0.7 for a metal's p."}, "notes": ["Our DFT code projects the states on free atoms' orbitals, made orthogonal by Löwdin's method, and our own script averages over energy, so counts and shares are approximate.", "A shell's centre is the mean energy of the middle 80% of its filled states, over all its element's atoms, and its marks are the means around their 10% and 90% points. Its count includes its share of the bonds, so a formally empty shell has one too.", "Energies are from the valence-band top, and states are counted down to −12 eV. A shell may have gaps between its marks, so its centre is a mean and needn't be a level. Weight in a distant band can pull a mark far out, and the centre too.", "The shares of the highest filled and the lowest empty state are means over any states that are degenerate with them. Those within 0.3 eV can differ, since a flatter band nearby can outweigh that state.", "The rest of the states lies in shells that aren't named, such as most elements' outer s, or in no orbital, as between the atoms.", "The remaining notes are on the crystal's structure and ground state.", "In a crystal of molecules, the gap in r²SCAN+rVV10 was typically 35 to 45% narrower than by G₀W₀ in our tests."], "caution": "Some of these results are doubtful; see the notes after them.", "values": {"filled_shells": {"C 2p": {"electrons_per_atom": 2.7, "centre_eV": -5.04, "lower_mark_eV": -9.6, "upper_mark_eV": -1.2}, "H 1s": {"electrons_per_atom": 0.6, "centre_eV": -6.24, "lower_mark_eV": -10.1, "upper_mark_eV": -3.4}, "O 2p": {"electrons_per_atom": 4.6, "centre_eV": -3.94, "lower_mark_eV": -7.4, "upper_mark_eV": -1.5}, "N 2p": {"electrons_per_atom": 3.5, "centre_eV": -6.32, "lower_mark_eV": -10.6, "upper_mark_eV": -1.4}, "S 3p": {"electrons_per_atom": 4.4, "centre_eV": -1.35, "lower_mark_eV": -4.9, "upper_mark_eV": -0.1}, "F 2p": {"electrons_per_atom": 5.3, "centre_eV": -6.2, "lower_mark_eV": -9.6, "upper_mark_eV": -3.4}}, "shares_within_0.3_eV_of_the_valence_band_top_percent": {"S 3p": 67, "C 2p": 21, "N 2p": 9, "O 2p": 1, "H 1s": 1, "the rest": 2}, "shares_within_0.3_eV_of_the_conduction_band_bottom_percent": {"C 2p": 69, "O 2p": 13, "S 3p": 7, "N 2p": 6, "the rest": 4}, "shares_of_the_highest_filled_state_percent": {"S 3p": 81, "C 2p": 12, "N 2p": 4, "H 1s": 1, "the rest": 2}, "shares_of_the_lowest_empty_state_percent": {"C 2p": 69, "O 2p": 13, "S 3p": 7, "N 2p": 6, "the rest": 4}}, "structure": {"cell": {"a": 5.309, "b": 9.757, "c": 12.192, "alpha": 87.42, "beta": 92.7, "gamma": 94.33}, "sites": [["C", "2i", 0.0133, 0.2392, 0.3807], ["C", "2i", 0.0314, 0.0273, 0.6962], ["C", "2i", 0.0651, 0.7324, -0.0042], ["C", "2i", 0.0631, 0.3984, 0.8413], ["C", "2i", 0.1078, 0.3586, 0.9514], ["C", "2i", 0.1555, 0.6525, 0.2157], ["C", "2i", 0.1583, 0.0666, 0.2668], ["C", "2i", 0.1726, 0.8574, 0.5842], ["C", "2i", 0.1825, 0.1996, 0.3059], ["C", "2i", 0.2, 0.99, 0.6208], ["C", "2i", 0.2839, 0.7834, 0.0521], ["C", "2i", 0.3277, 0.743, 0.1618], ["C", "2i", 0.3374, 0.4952, 0.6941], ["C", "2i", 0.3866, 0.2957, 0.2621], ["H", "2i", 0.0199, 0.3423, 0.4106], ["H", "2i", 0.0281, 0.7638, 0.9106], ["H", "2i", 0.0472, 0.1314, 0.7244], ["H", "2i", 0.1902, 0.6228, 0.3012], ["H", "2i", 0.2787, 0.3979, 0.9951], ["H", "2i", 0.2898, 0.0381, 0.2081], ["H", "2i", 0.3203, 0.5728, 0.8415], ["H", "2i", 0.3482, 0.0622, 0.5903], ["H", "2i", 0.4209, 0.8522, 0.01], ["H", "2i", 0.4213, 0.399, 0.4079], ["H", "2i", 0.4984, 0.7809, 0.2066], ["O", "2i", 0.4666, 0.282, 0.1704], ["N", "2i", 0.2409, 0.4958, 0.7935], ["N", "2i", 0.4807, 0.3988, 0.3294], ["S", "2i", 0.2634, 0.3785, 0.5995], ["F", "2i", 0.3348, 0.8196, 0.5112]], "relaxed_in": "r²SCAN+rVV10", "starting_structure": "a measured one from the Crystallography Open Database"}, "ground_state": {"method": "r²SCAN+rVV10", "program": "our DFT code", "energy_above_hull_meV_per_atom": 234, "magnetic_order": "none"}, "notes_on_the_results": {"notes": ["What a shell has below the lowest energy that is counted, as in the 2s bands of N, O and F, is left out, so its count can be short. That limit may run through a band here, so the marks and centres of H 1s and N 2p may depend on it.", "The remaining notes are on the crystal's structure and ground state.", "Its volume ends 7% smaller and its cell's a ends 6% shorter than in the measured structure from which it began. The calculation leaves out thermal and zero-point expansion."]}, "run_times": {"this_property": ["Our DFT code, r²SCAN+rVV10 single point with density of states (60 atoms, 45 k-points, 330-point k-mesh for the density of states): 2.7 min on 16 vCPUs (AMD EPYC)."]}}